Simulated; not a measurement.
{"formula": "Sr2ZnRuO5", "space_group": "Cmc2_1", "property": "Bader charges", "method": {"name": "r²SCAN, with Bader's analysis of the density", "program": "our DFT code", "known_error": "In our tests on over 100 crystals, our DFT code's and VASP's mean charges of an element differed by 0.01 e in the median, and by about 0.3 e at most, in perchlorates, where our DFT code's match a calculation with all the electrons."}, "notes": ["Sites are numbered by element in the order of the structure's list, and are given only where an element's atoms differ by 0.05 e or more.", "A Bader charge is not an oxidation state: in a salt it's usually smaller, and in an alloy it also counts how the atoms share the space.", "Our own script averages the atoms' charges, and gives any maximum of the density on a bond between two like atoms of a non-metal or metalloid to those atoms.", "The remaining notes are on the crystal's structure and ground state.", "r²SCAN can choose the wrong magnetic order, or give one to a crystal that really has none."], "caution": "The crystal's structure or ground state is in some doubt; see the notes after the results.", "structure": {"cell": {"a": 3.313, "b": 14.078, "c": 10.117}, "sites": [["Sr", "4a", 0, 0.1112, 0], ["Sr", "4a", 0, 0.1312, 0.3967], ["Zn", "4a", 0, 0.4577, 0.2346], ["Ru", "4a", 0, 0.2152, 0.6797], ["O", "4a", 0, 0.071, 0.6488], ["O", "4a", 0, 0.2823, 0.0563], ["O", "4a", 0, 0.3016, 0.3046], ["O", "4a", 0, 0.3507, 0.6919], ["O", "4a", 0, 0.4991, 0.91]], "relaxed_in": "r²SCAN", "starting_structure": "a calculated one from the Alexandria database"}, "values": {"mean_charges_e": {"Sr": 1.59, "Zn": 1.24, "Ru": 1.71, "O": -1.23}, "charges_of_unlike_sites_e": {"O1": -1.23, "O2": -1.15, "O3": -1.18, "O4": -1.2, "O5": -1.39}, "mean_basin_volumes_Å3": {"Sr": 15.6, "Zn": 10.4, "Ru": 11.7, "O": 12.9}}, "ground_state": {"method": "r²SCAN", "program": "our DFT code", "energy_above_hull_meV_per_atom": 63, "magnetic_order": "antiferromagnetic"}, "notes_on_the_results": {"notes": ["The remaining notes are on the crystal's structure and ground state.", "Without a U, the gap in r²SCAN of a compound with moments on an open d shell can be several times too narrow.", "The ground state leaves out spin–orbit coupling, which is strong on Ru, and can change or remove the moments, and with them the order and any gap."]}, "run_times": {"this_property": ["Our DFT code, r²SCAN single point with Bader charges (36 atoms, 96 k-points, spin-polarised): 2.7 min on 16 vCPUs (AMD EPYC)."]}}